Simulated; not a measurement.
{"formula": "ZrRuSb", "space_group": "F-43m", "property": "electron–phonon coupling and superconductivity", "method": {"name": "Harmonic phonons and their coupling to the electrons by linear response in r²SCAN, without spin–orbit coupling, and then the isotropic Eliashberg equations, with an assumed μ* of 0.13, the conventional value (arXiv:cond-mat/9604124), which we take at the phonons' root mean square energy", "program": "dft", "known_error": "In our tests on 39 superconductors it gave 0.3 to 5.5 times the measured transition temperature, and typically 1.3 times, on 20 its λ was typically 1.5 times the value inferred from experiment, and a few metals that hardly superconduct, or don't, got transitions of up to 12 K."}, "notes": ["The mesh of phonons stands for a supercell 13 Å wide. The electrons' smearing of 0.4 eV, with which the phonons were calculated, can hide a weak charge-density wave. For the sums over the Fermi surface, the phonons and their coupling were interpolated onto a much denser mesh.", "Spin fluctuations are left out, and if they are strong here they would lower the transition, or remove it.", "Our own script gets the gap at 0 K, which is Δ and not 2Δ, from the isotropic transition by Mitrović's fit, the coherence length from that gap, and the penetration depth from λ and the plasma energy, as means over directions for a crystal without defects."], "values": {"electron_phonon_coupling_lambda": 0.85, "lambda_by_the_element_that_moves": {"Zr": 0.29, "Ru": 0.27, "Sb": 0.29}, "three_lowest_branches_share_of_lambda_percent": 43, "most_strongly_coupled_share_of_the_zone_that_gives_half_of_lambda_percent": 43, "superconducting_temperature_K": 7.3, "superconducting_temperature_at_other_mu_star_K": {"0.10": 9.2, "0.16": 5.7}, "superconducting_temperature_anisotropic_K": 7.4, "superconducting_temperature_by_mcmillans_formula_K": 7.6, "superconducting_temperature_by_allen_and_dynes_formula_K": 7.9, "superconducting_gap_meV": 1.2, "gap_spread_percent": 22, "london_penetration_depth_nm": 65, "coherence_length_nm": 32, "sommerfeld_coefficient_with_phonon_enhancement_mJ_per_K2_per_mol_of_formula_units": 16, "states_of_both_spins_at_fermi_level_per_eV_per_atom": 1.25, "plasma_energy_eV": 4.1, "root_mean_square_fermi_speed_1e6_m_per_s": 0.33, "coupling_weighted_logarithmic_mean_phonon_energy_meV": 15, "coupling_weighted_root_mean_square_phonon_energy_meV": 17, "lambda_times_mean_square_phonon_energy_meV2": 240, "phonon_energy_below_which_half_of_lambda_lies_meV": 17, "highest_phonon_energy_meV": 26}, "structure": {"cell": {"a": 6.314}, "sites": [["Zr", "4a", 0, 0, 0], ["Ru", "4c", 0.25, 0.25, 0.25], ["Sb", "4b", 0.5, 0.5, 0.5]], "relaxed_in": "r²SCAN", "starting_structure": "a calculated one from the Materials Project"}, "ground_state": {"method": "r²SCAN", "program": "dft", "energy_above_hull_meV_per_atom": 60, "magnetic_order": "none"}, "notes_on_the_results": {"notes": ["The anisotropic transition temperature is from equations that let the gap vary over the Fermi surface, and follow the density of states away from the Fermi level. At a quarter of that temperature, the middle 90% of the states at the Fermi level have gaps of 1.06 to 1.32 meV, a spread of 22% of their mean.", "With an eighth of the points on the mesh for the Fermi surface, λ comes out within 1%, and the transition within 0.1 K. The full mesh's density of states is within 3% of the converged one. The phonons' own mesh wasn't refined. The phonons were calculated directly at none of the wavevectors that would double the primitive cell, so an instability there could be missed."]}, "run_times": {"this_property": ["r²SCAN single point (3 atoms, 5×5×5 k-mesh): 4 s on 4 vCPUs (AMD EPYC).", "r²SCAN relaxation, 2 runs (3 atoms, 2 steps): 5 s (9×9×9 k-mesh) and 8 s (15×15×15 k-mesh) on 4 vCPUs (AMD EPYC).", "r²SCAN DFPT electron–phonon coupling with its ground state, Boltzmann resistivity and Eliashberg equations (3 atoms, 9×9×9 k-mesh, 3×3×3 q-mesh, 22×22×22 fine k- and q-mesh): 4.0 min on 16 vCPUs (AMD EPYC).", "Together these used 65 vCPU-minutes."]}}